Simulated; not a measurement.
{"formula": "Rb8IBr4Cl3", "space_group": "R-3m", "property": "spin–orbit splittings at the band edges", "method": {"name": "r²SCAN with spin–orbit coupling", "program": "dft", "known_error": "In our tests on 11 semiconductors with no atom heavier than tellurium, r²SCAN's split-off energies were typically 5% under the measured ones (in Carrier and Wei, arXiv:cond-mat/0403409), while its gaps are usually too narrow, and its spin splittings have had only one test against measurement (Sakano et al., arXiv:1205.3005)."}, "notes": ["The bands, and so the gap, were made self-consistent with spin–orbit coupling, with no atom moved.", "The crystal has an inversion, which with time reversal keeps every level twofold, so no band's spins are split.", "The remaining notes are on the crystal's structure and ground state.", "The gap of a halide in r²SCAN+rVV10 is typically 25 to 35% too narrow, by our tests.", "With spin–orbit coupling a gap in r²SCAN+rVV10 is usually too narrow, so it needn't be nearer the real one than the gap without."], "caution": "Some of these results are doubtful; see the notes after them.", "structure": {"cell": {"a": 9.623, "c": 23.568}, "sites": [["Rb", "6c", 0, 0, 0.2538], ["Rb", "18h", 0.1599, 0.8401, 0.5842], ["I", "3a", 0, 0, 0], ["Br", "3b", 0, 0, 0.5], ["Br", "9d", 0.5, 0, 0.5], ["Cl", "9e", 0.5, 0, 0]], "relaxed_in": "r²SCAN+rVV10", "starting_structure": "a calculated one from the Alexandria database"}, "values": {"r²SCAN_gap_without_the_coupling_eV": 4.81, "r²SCAN_gap_with_the_coupling_eV": 4.6, "valence_top_at": "Γ", "conduction_bottom_at": "Γ", "valence_spin_splitting_meV": 0, "valence_spin_splitting_coefficient_α_eV_Å": 0, "conduction_spin_splitting_meV": 0, "conduction_spin_splitting_coefficient_α_eV_Å": 0}, "ground_state": {"method": "r²SCAN+rVV10", "program": "dft", "energy_above_hull_meV_per_atom": 18, "magnetic_order": "none"}, "notes_on_the_results": {"notes": ["Without the coupling, the valence edge at Γ has three levels within 93 meV. With it, the second pair of levels there lies 67 meV lower than the first, and the third 353 meV lower. The closest fit to one threefold level has a split-off energy of 311 meV. That doesn't count as a value, since without the coupling another level lies only 191 meV beyond them, and may be among those pairs.", "Without the coupling, the conduction edge isn't a threefold level that lies clear of the other bands, so it gets no split-off energy."]}, "run_times": {"this_property": ["r²SCAN single point, 2 runs (16 atoms): 8 s (16 k-points) and 18 s (4×4×4 k-mesh) on 4 vCPUs (Intel Xeon).", "r²SCAN single point with band energies (16 atoms, 16 k-points, bands at 32 k-points): 9 s on 16 vCPUs (Intel Xeon).", "r²SCAN single point with band energies (16 atoms, 16 k-points, bands at 5 k-points): 10 s on 4 vCPUs (Intel Xeon).", "r²SCAN+SOC single point with band energies (16 atoms, 16 k-points, with a search for the band edges over many further k-points): 18 s on 16 vCPUs (Intel Xeon).", "Together these used 9.6 vCPU-minutes."]}}